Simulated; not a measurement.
{"formula": "C5H9N2O8Tm", "space_group": "C222_1", "property": "Bader charges", "method": {"name": "r²SCAN+rVV10, with Bader's analysis of the density", "program": "our DFT code", "known_error": "In our tests on ten compounds of lanthanides with 4f in the core, our DFT code's charge on the lanthanide was 0.03 to 0.08 e higher than VASP's, and no other element's differed by more."}, "notes": ["Sites are numbered by element in the order of the structure's list, and are given only where an element's atoms differ by 0.05 e or more.", "A Bader charge is not an oxidation state: in a salt it's usually smaller, and in an alloy it also counts how the atoms share the space.", "Our own script averages the atoms' charges, and gives any maximum of the density on a bond between two like atoms of a non-metal or metalloid to those atoms.", "The remaining notes are on the crystal's structure and ground state.", "Tm is calculated as trivalent, with its 4f electrons held in the core, so their moment and levels are left out. Its PAW file is pslibrary's, regenerated with an added f projector that was set by agreement with VASP.", "Tm's empty 4f level may really lie below the conduction band, and narrow the gap.", "The gap in r²SCAN+rVV10 is usually too narrow, unless a real 4f level lies inside it."], "values": {"mean_charges_e": {"N": -1.35, "H": 0.28, "Tm": 2.34, "C": 1.64, "O": -1.29}, "charges_of_unlike_sites_e": {"H1": 0.08, "H2": 0.18, "H3": 0.07, "H4": 0.51, "H5": 0.06, "H6": 0.52, "C1": 1.74, "C2": 1.31, "C3": 1.72, "C4": 1.72}, "mean_basin_volumes_Å3": {"N": 17.2, "H": 4.5, "Tm": 11.8, "C": 6.4, "O": 15.0}}, "structure": {"cell": {"a": 6.564, "b": 18.171, "c": 8.292}, "sites": [["N", "8c", 0.1417, 0.0603, 0.3337], ["H", "4a", 0.2525, 0, 0], ["H", "4b", 0, 0.1536, 0.25], ["H", "4b", 0, 0.8111, 0.25], ["H", "8c", 0.1605, 0.0046, 0.3275], ["H", "8c", 0.207, 0.2088, 0.0573], ["H", "8c", 0.2395, 0.0915, 0.4005], ["Tm", "4b", 0, 0.3568, 0.25], ["C", "4a", 0.4206, 0, 0], ["C", "4b", 0, 0.0937, 0.25], ["C", "4b", 0, 0.8717, 0.25], ["C", "8c", 0.2335, 0.2555, 0.9746], ["O", "8c", 0.0121, 0.4491, 0.0715], ["O", "8c", 0.1669, 0.0961, 0.7725], ["O", "8c", 0.173, 0.3178, 0.0186], ["O", "8c", 0.1771, 0.257, 0.3436]], "relaxed_in": "r²SCAN+rVV10", "starting_structure": "a measured one from the Crystallography Open Database"}, "ground_state": {"method": "r²SCAN+rVV10", "program": "our DFT code", "energy_above_hull_meV_per_atom": 122, "magnetic_order_without_4f_moments": "none"}, "notes_on_the_results": {"notes": ["The basins leave out 4% of the cell, where the density is under 0.001 electrons per bohr³."]}, "run_times": {"this_property": ["Our DFT code, r²SCAN+rVV10 single point with Bader charges (50 atoms, 72 k-points): 37 s on 16 vCPUs (AMD EPYC)."]}}